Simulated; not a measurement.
{"formula": "Rb4K3AgF8", "space_group": "R-3m", "property": "orbital make-up of the electronic states", "method": {"name": "r²SCAN, with Löwdin's projections of the states", "program": "our DFT code", "known_error": "In our tests on 61 crystals, our DFT code and VASP agreed within 0.05 eV on a centre and 1 point on a share nine times in ten, but another choice of orbitals often changes a share by 10 to 60% of itself, and typically moves a centre by 0.1 eV, or by 0.3 for an early metal's d and 0.7 for a metal's p."}, "notes": ["Our DFT code projects the states on free atoms' orbitals, made orthogonal by Löwdin's method, and our own script averages over energy, so counts and shares are approximate.", "A shell's centre is the mean energy of the middle 80% of its filled states, over all its element's atoms, and its marks are the means around their 10% and 90% points. Its count includes its share of the bonds, so a formally empty shell has one too.", "What a shell has below the lowest energy that is counted, as in the 2s bands of N, O and F, is left out, so its count can be short.", "Energies are from the valence-band top, and states are counted down to −12 eV, or −17 for Rb 4p and K 3p. A shell may have gaps between its marks, so its centre is a mean and needn't be a level. Weight in a distant band can pull a mark far out, and the centre too.", "The shares of the highest filled and the lowest empty state are means over any states that are degenerate with them. Those within 0.3 eV can differ, since a flatter band nearby can outweigh that state.", "These states are calculated without spin–orbit coupling, which would split Rb 4p.", "The remaining notes are on the crystal's structure and ground state.", "r²SCAN puts Cu's and Ag's filled d levels too high, so such a compound's gap is typically 1 to 2 eV too narrow, and can close."], "caution": "Some of these results are doubtful; see the notes after them.", "structure": {"cell": {"a": 7.654, "c": 18.755}, "sites": [["Rb", "3a", 0, 0, 0], ["Rb", "9e", 0.5, 0, 0], ["K", "9d", 0.5, 0, 0.5], ["Ag", "3b", 0, 0, 0.5], ["F", "6c", 0, 0, 0.2447], ["F", "18h", 0.1629, 0.8371, 0.5763]], "relaxed_in": "r²SCAN", "starting_structure": "a calculated one from the Alexandria database"}, "values": {"filled_shells": {"Rb 4p": {"electrons_per_atom": 6.0, "centre_eV": -8.97, "lower_mark_eV": -9.5, "upper_mark_eV": -8.7}, "K 3p": {"electrons_per_atom": 6.0, "centre_eV": -11.28, "lower_mark_eV": -11.4, "upper_mark_eV": -11.2}, "Ag 4d": {"electrons_per_atom": 10.0, "centre_eV": -0.74, "lower_mark_eV": -2.4, "upper_mark_eV": 0.0}, "F 2p": {"electrons_per_atom": 5.8, "centre_eV": -2.07, "lower_mark_eV": -2.6, "upper_mark_eV": -1.7}}, "shares_within_0.3_eV_of_the_valence_band_top_percent": {"Ag 4d": 73, "F 2p": 26, "the rest": 1}, "shares_within_0.3_eV_of_the_conduction_band_bottom_percent": {"F 2p": 6, "the rest": 94}, "shares_of_the_highest_filled_state_percent": {"Ag 4d": 71, "F 2p": 28, "the rest": 1}, "shares_of_the_lowest_empty_state_percent": {"F 2p": 5, "the rest": 95}}, "ground_state": {"method": "r²SCAN", "program": "our DFT code", "energy_above_hull_meV_per_atom": 27, "magnetic_order": "none"}, "notes_on_the_results": {"notes": ["The highest energy at which Rb 4p holds most of the states is −8.55 eV, and the next band begins 5.55 eV above that. The highest energy at which K 3p holds most of the states is −11.10 eV, and the next band begins 1.45 eV above that.", "The rest of the states lies in shells that aren't named, such as most elements' outer s, or in no orbital, as between the atoms. At the conduction-band bottom it is so large that the named shells are a poor description. Most metals' empty p shells aren't projected on, so their neighbours' counts and shares take in part of that weight.", "The remaining notes are on the crystal's structure and ground state.", "The crystal's relaxation began in space group C2/m with 16 atoms in the primitive cell, and ended within 0.03 Å of the higher symmetry of space group R-3m."]}, "run_times": {"this_property": ["Our DFT code, r²SCAN single point with density of states (16 atoms, 4×4×4 k-mesh, 9×9×9 k-mesh for the density of states): 35 s on 16 vCPUs (Intel Xeon)."]}}